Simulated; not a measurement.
{"property": "XPS core-level shifts at a defect", "host": "Hf₀.₅Zr₀.₅O₂ in hafnia's polar orthorhombic form, with Hf and Zr in alternate (001) planes", "formula": "HfZrO4", "space_group": "Pc", "defect": "La on a site of Hf next to a vacancy of O", "symbol": "La_Hf–v_O(-1)", "charge": -1, "series": ["Core-level shifts of the host's atoms around a guest on a site of Hf next to a vacancy of O in Hf₀.₅Zr₀.₅O₂ in hafnia's polar orthorhombic form, with Hf and Zr in alternate (001) planes"], "method": "Every value is calculated by DFT, and not measured, in the plane-wave PAW program VASP 6.6.1. The cell has 144 sites, on a lattice from r²SCAN in our DFT code, with one mean-value k-point, a cutoff of 410 eV and the PAW files Hf_sv_GW, La, O and Zr_sv. The start is the lowest state of this charge in an earlier search of many sites, shapes and spins, in r²SCAN and HSE06. Its relaxation is in the meta-GGA r²SCAN, as a closed shell. That state's bonds, charges and core levels are used to choose at most three atoms, within 5.5 Å of the defect. On that structure, r²SCAN, the screened hybrid HSE06 and the GGA PBEsol give each one's binding energy as the difference of two total energies (ΔSCF), without and with a whole core hole. Its electron leaves the cell, the valence electrons relax, and the atoms and the other core electrons are held. The hole has no spin, and there is no spin–orbit coupling. Such an energy holds a constant of the PAW file, so only its shift is given, from a reference in the same supercell. Our own code aligns each cell with the perfect one by its far atoms' core levels, and takes out the potential of a charged defect's images, as Kumagai and Oba's point charges (Phys. Rev. B 89, 195205) in the crystal's calculated static permittivity. Bader charges are from critic2, with the smooth valence density summed in the whole density's basins, so they can differ from all-electron ones. The warm-ups start from neutral atoms' density, which in a charged cell draws a harmless warning from VASP's mixer (BRMIX).", "definitions": "A positive shift is to a higher binding energy. It's that between two peaks of one sample, with one Fermi level, in the limit of few defects. A defect that moves the Fermi level also moves all the peaks together, which isn't counted. A charged defect's own potential is counted, with no screening by free carriers or by a nearby defect of the other sign. The initial-state part is from the Kohn–Sham core level in the ground state, and the screening part is the rest, which is negative where the electrons screen the hole better than at the reference. The final state is the one that an SCF with a closed shell reached, and there are no satellites, widths or intensities. Few atoms lie beside a dilute defect, so a shift doesn't show that its peak could be seen. A small v is a vacancy.", "lab_check": "This method missed its lab check, whose mark was a mean miss of 25%. On 36 shifts of a host's atom with one or two known bonds changed, r²SCAN's mean miss was 0.63 eV, or 56% of the measured shifts' mean size (59% in HSE06 and 52% in PBEsol). Of the 34 that were measured at 0.3 eV or more, it gave 33 the right sign and 1 almost no shift, but it gave the smaller shift of Si–H in silicon the wrong sign. All are lines of O, C, Si, Ge or As, so no metal's line was checked, and none was measured at a lone defect in a bulk crystal. They are of the same bond at a surface, at an interface or in a film, where its strain, screening and charge differ. Our shift was too large in 13 of the 14 where our defect was charged (mostly O–H), and too small in 15 of the 22 where it was neutral. On 6 shifts between two forms of a guest, mostly in heavily doped or implanted samples, r²SCAN's mean miss was 2.55 eV (89%), with every sign right. Most of that miss is from two shifts in SiO₂ between forms of opposite charge, which it made about 2.5 times too large.", "known_error": "In our tests in r²SCAN, a cell about twice as large moved 35 shifts at 16 charged defects by a mean 0.02 eV (1.5% of their mean size) and at most 0.08, and 12 shifts at 6 neutral ones by a mean 0.04 eV (6%) and at most 0.15, at a deep defect in silicon. A cutoff of 600 eV with harder PAW files for the light elements moved 20 shifts by a mean 0.01 eV (0.7%). Like atoms' core levels in the perfect cells differ by up to 0.04 eV, and mostly by under 0.01, so a shift of under 0.1 eV means little. Searching 61 defects again, with three times the random moves, found a lower state at 7 of their 183 stable charges (4%).", "notes": ["Any electrons in the empty site are counted in its neighbours' Bader charges, and can be shared out unevenly among like atoms, so only their sum is reliable.", "La's own line isn't given, as charge that falls into its 4f shell splits that line.", "In our tests on a few gas molecules, this PAW file for Hf, with its frozen core, made Hf 4f shifts from the HfO₂ molecule's line about 0.3 eV (19%) larger than all-electron ΔSCF's in PySCF."], "lines": [{"line": "O 1s", "atom": "O8", "which": "the O whose bonds the defect changes most, or one of several such, which is on or near a site of its own, 2.5 Å from the nearest part of the defect", "neighbours_in_r²SCAN": "2 Zr at 2.10 to 2.24 Å, 1 Hf at 2.15 Å and 1 La at 2.47 Å", "Bader_charge_in_r²SCAN_e": -1.34, "against": "the line of O on the same kind of site in the perfect crystal", "shift_eV": {"r²SCAN": -0.53, "HSE06": -0.55, "PBEsol": -0.5}, "shift_from_the_mean_line_of_all_its_sites_eV": {"r²SCAN": -0.3, "HSE06": -0.31, "PBEsol": -0.27}, "agreement_between_methods": "The three methods agree on the sign. They span 0.05 eV, or 9% of their mean size.", "parts_in_r²SCAN_eV": {"initial_state": -0.46, "screening": -0.07}, "alignment_and_images_included_in_r²SCAN_eV": -0.09, "reference_sites_in_r²SCAN": [{"share": 0.25, "neighbours": "2 Hf at 2.12 to 2.24 Å and 2 Zr at 2.15 to 2.26 Å", "Bader_charge_e": -1.34, "shift_from_the_mean_eV": 0.21}, {"is_this_atom's": true, "share": 0.25, "neighbours": "2 Hf at 2.13 to 2.25 Å and 2 Zr at 2.13 to 2.26 Å", "Bader_charge_e": -1.34, "shift_from_the_mean_eV": 0.23}, {"share": 0.25, "neighbours": "2 Hf at 2.04 to 2.13 Å and 1 Zr at 2.17 Å", "Bader_charge_e": -1.32, "shift_from_the_mean_eV": -0.22}, {"share": 0.25, "neighbours": "2 Zr at 2.04 to 2.16 Å and 1 Hf at 2.13 Å", "Bader_charge_e": -1.32, "shift_from_the_mean_eV": -0.22}]}, {"line": "Hf 4f", "atom": "Hf2", "which": "the Hf whose bonds the defect changes most, or one of several such, which is on or near a site of its own, 2.2 Å from the nearest part of the defect", "neighbours_in_r²SCAN": "6 O at 2.03 to 2.24 Å", "Bader_charge_in_r²SCAN_e": 2.27, "against": "the line of Hf in the perfect crystal", "shift_eV": {"r²SCAN": -0.84, "HSE06": -0.88, "PBEsol": -0.68}, "agreement_between_methods": "The three methods agree on the sign. They span 0.20 eV, or 25% of their mean size.", "parts_in_r²SCAN_eV": {"initial_state": -0.34, "screening": -0.5}, "alignment_and_images_included_in_r²SCAN_eV": -0.09, "reference_sites_in_r²SCAN": [{"neighbours": "7 O at 2.04 to 2.25 Å", "Bader_charge_e": 2.66}]}, {"line": "Zr 3d", "atom": "Zr3", "which": "the Zr whose bonds the defect changes most, or one of several such, which is on or near a site of its own, 2.2 Å from the nearest part of the defect", "neighbours_in_r²SCAN": "6 O at 2.06 to 2.30 Å", "Bader_charge_in_r²SCAN_e": 2.09, "against": "the line of Zr in the perfect crystal", "shift_eV": {"r²SCAN": -1.49, "HSE06": -1.68, "PBEsol": -1.26}, "agreement_between_methods": "The three methods agree on the sign. They span 0.42 eV, or 28% of their mean size.", "parts_in_r²SCAN_eV": {"initial_state": -0.74, "screening": -0.75}, "alignment_and_images_included_in_r²SCAN_eV": -0.09, "reference_sites_in_r²SCAN": [{"neighbours": "7 O at 2.04 to 2.26 Å", "Bader_charge_e": 2.67}]}], "structure_in_r²SCAN": {"shape": "One La lies on a 7-fold site of Hf, with 7 O at 2.31 to 2.86 Å. A 3-fold site of O is empty, 1.80 Å from the La. The empty site of O is of kind 3 of 4, which has 2 Hf at 2.04 to 2.13 Å and 1 Zr at 2.17 Å in the perfect crystal.", "largest_force_eV_per_Å": 0.03, "triplet_above_the_closed_shell_at_this_structure_and_k_point_eV": 0.71, "nearest_and_most_shifted_atoms": {"columns": "atom, x, y and z (Å from the defect's middle), Bader charge (e), and initial-state shift (eV; Hf 4f, O 1s and Zr 3d) from its own site in the perfect crystal, or for one of the defect's own atoms from its reference", "rows": ["La1 0.360 -0.747 0.349 +1.97 –", "Hf2 -2.122 1.819 0.330 +2.27 -0.34", "Zr3 0.161 1.781 -2.205 +2.09 -0.74", "O4 -0.967 -2.054 1.718 -1.33 -0.31", "O5 2.363 0.178 -0.461 -1.32 -0.33", "O6 1.124 0.113 2.424 -1.31 -0.33", "O7 -1.176 -2.065 -0.965 -1.33 -0.23", "O8 1.667 -2.389 -0.954 -1.34 -0.46", "O9 1.816 -2.335 1.693 -1.32 -0.36", "O10 -1.070 3.143 -0.921 -1.37 +0.00", "O11 -1.482 0.677 2.016 -1.36 +0.12", "O12 -2.929 0.079 -0.349 -1.35 +0.06", "O13 1.569 2.767 -0.906 -1.36 -0.17", "O14 -1.597 0.793 -2.925 -1.34 -0.06", "O15 1.015 0.029 -2.862 -1.33 -0.14", "O16 -0.888 3.162 1.626 -1.36 -0.08", "Zr17 0.183 1.799 2.917 +2.63 -0.29"]}, "primitive_cell_Å": ["0.0000 5.0511 0.0000", "-0.0077 0.0000 5.0781", "5.2654 0.0000 -0.0080"], "supercell_matrix": [[-2, 1, -1], [1, -2, -1], [-1, -2, 1]], "nearest_image_Å": 12.5}, "run_times": ["r²SCAN relaxation in VASP, with core levels and a triplet's single point (143 atoms): 1,188 s on 16 vCPUs (AMD EPYC).", "r²SCAN relaxation of the perfect cell in VASP, with core levels (144 atoms): 748 s on 16 vCPUs (AMD EPYC).", "r²SCAN single point in VASP, and its Bader charges in critic2, 2 runs (143 to 144 atoms): 243 to 598 s each on 16 vCPUs (AMD EPYC, Intel Xeon).", "r²SCAN single points without a core hole and with each, in VASP, from a semilocal warm-up, 4 runs (143 to 144 atoms): 438 to 1,086 s each on 16 vCPUs (AMD EPYC, Intel Xeon).", "HSE06 single point without a core hole, in VASP, from a semilocal warm-up, 2 runs (143 to 144 atoms): 1,276 to 1,567 s each on 16 vCPUs (AMD EPYC).", "HSE06 single point with a core hole, in VASP, from a semilocal warm-up, 9 runs (143 to 144 atoms): 953 to 2,217 s each on 16 vCPUs (AMD EPYC, Intel Xeon).", "PBEsol single points without a core hole and with each, in VASP, from a semilocal warm-up, 4 runs (143 to 144 atoms): 208 to 579 s each on 16 vCPUs (AMD EPYC).", "PBEsol single point without a core hole, in VASP, from a semilocal warm-up (144 atoms): 122 s on 16 vCPUs (AMD EPYC)."]}